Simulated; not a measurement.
{"formula": "TaSbO4", "space_group": "Pnna", "property": "phonon spectrum", "method": {"name": "harmonic phonons by finite displacements in r²SCAN", "program": "Our DFT code for the forces and phonopy 4.13 for the interpolation, with our own scripts for the force constants and sums", "known_error": "In our tests of r²SCAN, 11 of 136 crystals with a measured structure had an imaginary mode, and in 7 crystals whose lowest mode was at 20i to 73i cm⁻¹, VASP's lay within 9 cm⁻¹ of it."}, "notes": ["The force constants are from frozen waves at 8 distinct wavevectors, on a superlattice that is at least 9 Å across.", "The LO–TO splitting is from Born charges and ε∞ found by perturbation theory in our DFT code with r²SCAN.", "The zone's boundary is listed only where a wave doubles the cell.", "The dispersion's lines are in the reciprocal axes of the conventional cell, and run from Γ up to the wave that doubles the primitive cell. A point with * is interpolated, which is least sure for the lowest branches, and can make a real mode imaginary. At ζ = 0 the longitudinal modes have their shift for that direction. On a superlattice under 10 Å across, a low mode with * can be off by half or more, as one was in our test of HfVGe.", "A negative frequency is an imaginary one.", "Wavevectors q are in the reciprocal axes of the conventional cell.", "The values leave out spin–orbit coupling.", "The remaining notes are on the crystal's structure and ground state.", "In a wide-gap oxide of Ti, V, Nb, Ta, Mo or W, the gap in r²SCAN is typically 0 to 15% below the measured edge of absorption, by our tests."], "caution": "Some of these results are doubtful; see the notes after them.", "values": {"has_imaginary_modes": true, "most_imaginary_frequency_cm-1": -36, "most_imaginary_at": "Γ", "highest_frequency_cm-1": 939, "optical_frequencies_at_gamma_cm-1": [-36, 39, 65, 76, 77, 80, 85, 87, 95, 100, 107, 110, 115, 159, 163, 170, 174, 176, 178, 192, 193, 201, 203, 204, 217, 217, 227, 242, 245, 246, 249, 255, 279, 283, 289, 311, 335, 340, 343, 351, 353, 358, 386, 413, 414, 417, 423, 425, 433, 435, 439, 450, 492, 541, 543, 552, 577, 581, 621, 621, 629, 641, 695, 697, 717, 743, 749, 938, 939], "frequencies_at_zone_boundary_cm-1": {"q = (0, 1/2, 0)": [19, 19, 33, 33, 63, 63, 76, 76, 80, 80, 93, 93, 96, 96, 135, 135, 171, 171, 179, 179, 187, 187, 193, 193, 196, 196, 209, 209, 225, 225, 244, 244, 249, 249, 269, 269, 304, 304, 325, 325, 337, 337, 360, 360, 402, 402, 414, 414, 430, 430, 430, 430, 446, 446, 462, 462, 547, 547, 579, 579, 625, 625, 633, 633, 686, 686, 722, 722, 746, 746, 938, 938], "q = (1/2, 0, 0)": [41, 41, 76, 76, 86, 86, 104, 104, 116, 116, 123, 123, 128, 128, 160, 160, 164, 164, 177, 177, 181, 181, 185, 185, 207, 207, 233, 233, 235, 235, 241, 241, 287, 287, 288, 288, 300, 300, 340, 340, 350, 350, 358, 358, 365, 365, 373, 373, 405, 405, 413, 413, 461, 461, 496, 496, 554, 554, 591, 591, 633, 633, 653, 653, 682, 682, 682, 682, 876, 876, 888, 888], "q = (1/2, 0, 1/2)": [48, 48, 57, 57, 69, 69, 84, 84, 92, 92, 94, 94, 124, 124, 130, 130, 157, 157, 177, 177, 193, 193, 204, 204, 220, 220, 221, 221, 254, 254, 283, 283, 295, 295, 303, 303, 308, 308, 332, 332, 345, 345, 353, 353, 366, 366, 382, 382, 400, 400, 407, 407, 454, 454, 466, 466, 513, 513, 563, 563, 587, 587, 597, 597, 685, 685, 691, 691, 889, 889, 893, 893], "q = (0, 1/2, 1/2)": [48, 48, 73, 73, 73, 73, 98, 98, 103, 103, 111, 111, 122, 122, 123, 123, 127, 127, 197, 197, 204, 204, 207, 207, 220, 220, 231, 231, 235, 235, 248, 248, 259, 259, 271, 271, 296, 296, 325, 325, 326, 326, 345, 345, 379, 379, 401, 401, 408, 408, 428, 428, 447, 447, 448, 448, 541, 541, 607, 607, 626, 626, 641, 641, 676, 676, 698, 698, 880, 880, 883, 883], "q = (1/2, 1/2, 1/2)": [53, 53, 60, 60, 67, 67, 80, 80, 94, 94, 112, 112, 125, 125, 136, 136, 138, 138, 174, 174, 193, 193, 207, 207, 218, 218, 230, 230, 260, 260, 277, 277, 288, 288, 295, 295, 322, 322, 325, 325, 348, 348, 349, 349, 361, 361, 382, 382, 404, 404, 410, 410, 440, 440, 469, 469, 530, 530, 552, 552, 588, 588, 605, 605, 672, 672, 699, 699, 891, 891, 891, 891], "q = (0, 0, 1/2)": [55, 55, 67, 67, 78, 78, 84, 84, 93, 93, 109, 109, 112, 112, 128, 128, 152, 152, 178, 178, 208, 208, 217, 217, 217, 217, 228, 228, 236, 236, 248, 248, 254, 254, 287, 287, 291, 291, 322, 322, 330, 330, 350, 350, 384, 384, 393, 393, 402, 402, 435, 435, 444, 444, 454, 454, 533, 533, 606, 606, 628, 628, 642, 642, 675, 675, 698, 698, 875, 875, 888, 888], "q = (1/2, 1/2, 0)": [69, 69, 69, 69, 87, 87, 87, 87, 119, 119, 119, 119, 148, 148, 148, 148, 169, 169, 169, 169, 178, 178, 178, 178, 225, 225, 225, 225, 239, 239, 239, 239, 285, 285, 285, 285, 320, 320, 320, 320, 362, 362, 362, 362, 364, 364, 364, 364, 410, 410, 410, 410, 477, 477, 477, 477, 572, 572, 572, 572, 645, 645, 645, 645, 682, 682, 682, 682, 882, 882, 882, 882]}, "dispersion_cm-1": {"(ζ, 0, 0)": {"ζ = 0": [-36, 0, 0, 0, 39, 65, 76, 77, 80, 85, 87, 95, 100, 107, 110, 115, 159, 170, 174, 174, 176, 178, 192, 201, 203, 203, 204, 217, 217, 242, 245, 246, 249, 252, 255, 279, 283, 311, 335, 340, 343, 351, 353, 358, 386, 386, 413, 414, 423, 425, 433, 435, 439, 450, 474, 492, 541, 543, 552, 581, 621, 621, 629, 641, 695, 697, 711, 743, 749, 790, 938, 939], "ζ = 1/4*": [18, 43, 51, 55, 74, 84, 87, 102, 104, 108, 111, 112, 113, 113, 114, 123, 162, 165, 170, 180, 185, 187, 188, 188, 198, 209, 210, 214, 235, 242, 255, 256, 259, 277, 288, 290, 294, 302, 317, 335, 341, 344, 347, 351, 372, 395, 398, 404, 411, 416, 418, 418, 455, 457, 491, 496, 546, 552, 575, 577, 611, 620, 651, 655, 682, 686, 715, 718, 781, 830, 923, 931], "ζ = 1/2": [41, 41, 76, 76, 86, 86, 104, 104, 116, 116, 123, 123, 128, 128, 160, 160, 164, 164, 177, 177, 181, 181, 185, 185, 207, 207, 233, 233, 235, 235, 241, 241, 287, 287, 288, 288, 300, 300, 340, 340, 350, 350, 358, 358, 365, 365, 373, 373, 405, 405, 413, 413, 461, 461, 496, 496, 554, 554, 591, 591, 633, 633, 653, 653, 682, 682, 682, 682, 876, 876, 888, 888]}, "(0, ζ, 0)": {"ζ = 0": [0, 0, 0, 24, 39, 65, 76, 77, 85, 87, 95, 95, 100, 107, 115, 159, 163, 170, 174, 176, 178, 187, 192, 193, 201, 203, 204, 217, 222, 227, 245, 246, 249, 255, 255, 279, 289, 311, 324, 335, 340, 343, 353, 358, 386, 413, 414, 417, 423, 425, 433, 435, 437, 439, 450, 492, 543, 552, 577, 581, 621, 621, 629, 641, 678, 697, 717, 723, 743, 749, 938, 939], "ζ = 1/4*": [11, 18, 23, 37, 40, 67, 72, 75, 82, 89, 95, 95, 97, 104, 117, 153, 169, 171, 172, 175, 184, 186, 193, 194, 198, 206, 207, 207, 224, 226, 244, 247, 249, 250, 260, 276, 293, 316, 317, 335, 336, 340, 356, 359, 391, 412, 413, 414, 426, 426, 433, 434, 442, 442, 449, 483, 544, 550, 578, 580, 621, 626, 628, 639, 680, 693, 719, 723, 744, 748, 938, 939], "ζ = 1/2": [19, 19, 33, 33, 63, 63, 76, 76, 80, 80, 93, 93, 96, 96, 135, 135, 171, 171, 179, 179, 187, 187, 193, 193, 196, 196, 209, 209, 225, 225, 244, 244, 249, 249, 269, 269, 304, 304, 325, 325, 337, 337, 360, 360, 402, 402, 414, 414, 430, 430, 430, 430, 446, 446, 462, 462, 547, 547, 579, 579, 625, 625, 633, 633, 686, 686, 722, 722, 746, 746, 938, 938]}, "(0, 0, ζ)": {"ζ = 0": [-36, 0, 0, 0, 39, 65, 76, 77, 80, 85, 87, 99, 100, 107, 110, 115, 163, 165, 170, 174, 178, 192, 193, 201, 203, 204, 217, 217, 227, 242, 245, 246, 249, 255, 266, 279, 283, 289, 315, 335, 340, 343, 351, 353, 386, 391, 413, 414, 417, 423, 425, 435, 439, 441, 450, 492, 541, 552, 577, 581, 621, 621, 629, 641, 695, 697, 717, 743, 749, 800, 938, 939], "ζ = 1/4*": [25, 36, 44, 62, 67, 76, 77, 84, 87, 90, 91, 95, 108, 109, 121, 135, 150, 157, 158, 188, 194, 201, 204, 208, 213, 223, 225, 225, 227, 233, 242, 242, 256, 256, 273, 286, 292, 302, 311, 314, 329, 344, 353, 358, 380, 397, 398, 399, 400, 421, 429, 439, 440, 441, 447, 479, 536, 544, 584, 594, 621, 625, 638, 644, 680, 689, 718, 727, 782, 839, 925, 926], "ζ = 1/2": [55, 55, 67, 67, 78, 78, 84, 84, 93, 93, 109, 109, 112, 112, 128, 128, 152, 152, 178, 178, 208, 208, 217, 217, 217, 217, 228, 228, 236, 236, 248, 248, 254, 254, 287, 287, 291, 291, 322, 322, 330, 330, 350, 350, 384, 384, 393, 393, 402, 402, 435, 435, 444, 444, 454, 454, 533, 533, 606, 606, 628, 628, 642, 642, 675, 675, 698, 698, 875, 875, 888, 888]}}, "density_of_states": {"bin_width_cm-1": 50, "percent_of_modes": [2, 11, 10, 8, 11, 8, 8, 7, 8, 4, 2, 4, 5, 4, 2, 0, 1, 2, 2], "percent_imaginary": "<0.1"}, "mean_frequency_cm-1": null, "zero_point_energy_meV_per_atom": null, "vibrational_entropy_J_per_K_mol_atoms": null, "isochoric_heat_capacity_J_per_K_mol_atoms": null}, "structure": {"cell": {"a": 5.56, "b": 11.887, "c": 4.97}, "sites": [["Ta", "4d", 0.1236, 0.25, 0.25], ["Sb", "4c", 0.25, 0, 0.6958], ["O", "8e", 0.0808, 0.0948, 0.4165], ["O", "8e", 0.1513, 0.6991, 0.5075]], "relaxed_in": "r²SCAN", "starting_structure": "a calculated one from the Materials Project"}, "ground_state": {"method": "r²SCAN", "program": "our DFT code", "energy_above_hull_meV_per_atom": 0, "magnetic_order": "none"}, "notes_on_the_results": {"notes": ["There are imaginary modes at 1 of the 8 wavevectors that were calculated. The lowest calculated mode is 36i cm⁻¹ at Γ. It has 48% of its kinetic energy on Sb and 46% on O. O moves furthest. So the crystal would distort at 0 K, unless zero-point motion prevents it. Heat can make such a structure stable, which harmonic phonons can't show.", "The optical frequencies at Γ are without the shift of the longitudinal modes, which takes none above the highest.", "The sums over the modes don't count as values, since they need every mode to be real. With every imaginary mode taken as a real one of the same size, the sums over the zone give a mean frequency of 341 cm⁻¹, a zero-point energy of 63.5 meV per atom, and at 298 K an entropy of 22.0 and a heat capacity of 19.4 J/(K·mol of atoms). The lowest gap in the spectrum runs from 497 to 512 cm⁻¹."]}, "run_times": {"this_property": ["Our DFT code, r²SCAN single point (24 atoms, 64 k-points): 25 s on 4 vCPUs (AMD EPYC).", "Our DFT code, r²SCAN single point, 87 runs: from 12 s (24 atoms, 64 k-points) to 55 s (48 atoms, 32 k-points) on 16 vCPUs, summing to 41 min.", "Our DFT code, r²SCAN DFPT permittivity and Born charges with their ground state (24 atoms, 24 k-points, further k-points of its own for the field's response): 19 s on 16 vCPUs (AMD EPYC).", "phonopy, phonon spectrum and thermal properties from given force constants (24 atoms): 4 s on 4 vCPUs (AMD EPYC).", "phonopy, phonon density of states from given force constants (24 atoms): 2 s on 4 vCPUs (AMD EPYC).", "phonopy, phonon dispersion from given force constants (24 atoms): 2 s on 4 vCPUs (AMD EPYC).", "Together these used 11 vCPU-hours."]}}